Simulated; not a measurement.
{"series": "on β-Si₃N₄(0001) with 6.0 NH₂ and 6.0 NH per nm²: CuL₂ binds at N–H and loses L as HL", "what_changes": "the ligand L", "about": "These values are gathered from the members' own records, and the series may have further members that aren't given here. A pair of members is compared in the methods that have both. The methods disagree on it if two put it in opposite orders, each by more than any stated margin, and it's otherwise too close to tell if one is within that margin. Signs are counted likewise. A percentage is null where the mean size is within the margin. Agreement between methods doesn't show that they're right.", "quantities": [{"quantity": "the barrier from the lowest earlier minimum on the surface to the saddle, in eV", "methods_and_checks": [{"for": ["acac", "hfac"], "about": "Plane-wave PAW DFT on slabs in the DFT code, with no zero-point terms. A learned potential proposed the structures, r²SCAN+rVV10 converged them, and any other method is a single point on those. This sort of step missed our check against measurements. Against 4 measured apparent activation energies, of silanes with silica's OH and of water with Al–CH₃, with zero-point terms added, r²SCAN+rVV10 was off by 0.27 eV on average (31% of their mean size), and too low in 2. On the same structures the error was 0.26 eV (30%) in HSE06-D3(BJ), 0.28 eV (33%) in rev-vdW-DF2, 0.48 eV (56%) in RPBE. Of 5 differences over 0.3 eV between those cases, r²SCAN+rVV10 had the right sign in 3, and was off by 0.45 eV (55%) on average. One reference was measured in supercritical CO₂, and one is our slope through two measured rates. No barrier of a metal precursor, or on a nitride, was checked. As a rough test of energies, one molecule's ligand exchanges in r²SCAN+rVV10 released this share of a whole cycle's measured heat, which includes the film's condensation: 72% for Al₂O₃. RPBE has no dispersion term, so can put a state that dispersion binds, as it does a large adsorbed molecule, far too high. The methods' agreement is therefore also counted without it."}, {"for": ["dmap"], "about": "Plane-wave PAW DFT on slabs in the DFT code, with no zero-point terms. A learned potential proposed the structures, r²SCAN+rVV10 converged them, and any other method is a single point on those. This sort of step missed our check against measurements. Against 4 measured apparent activation energies, of silanes with silica's OH and of water with Al–CH₃, with zero-point terms added, r²SCAN+rVV10 was off by 0.27 eV on average (31% of their mean size), and too low in 2. On the same structures the error was 0.26 eV (30%) in HSE06-D3(BJ), 0.28 eV (33%) in rev-vdW-DF2, 0.48 eV (56%) in RPBE. Of 5 differences over 0.3 eV between those cases, r²SCAN+rVV10 had the right sign in 3, and was off by 0.45 eV (55%) on average. One reference was measured in supercritical CO₂, and one is our slope through two measured rates. No barrier of a metal precursor, or on a nitride, was checked. As a rough test of energies, one molecule's ligand exchanges in r²SCAN+rVV10 released this share of a whole cycle's measured heat, which includes the film's condensation: 72% for Al₂O₃. RPBE has no dispersion term, so can put a state that dispersion binds, as it does a large adsorbed molecule, far too high. The methods' agreement is therefore also counted without it. A value “on a cluster” is a hybrid's on the slab, corrected to the named method on a cluster that is cut from it, and so isn't independent of that hybrid's."}], "members": [{"member": "acac", "note": "Only a later part of the step has a saddle."}, {"member": "dmap", "r²SCAN+rVV10": 0.96, "HSE06-D3(BJ)": 0.91, "rev-vdW-DF2": 0.98, "RPBE": 1.44, "ωB97M-V on a cluster": 0.98}, {"member": "hfac", "note": "Its own record lists a doubt. Its largest rise ends at a product far above its lowest.", "r²SCAN+rVV10": 1.56, "HSE06-D3(BJ)": 1.63, "rev-vdW-DF2": 1.33, "RPBE": 1.39}], "agreement": {"margin": 0.03, "all methods but RPBE and ωB97M-V on a cluster": {"on_each_member's_sign": {"agree": 2, "disagree": 0}, "on_each_pair's_order": {"agree": 1, "disagree": 0}}, "all methods": {"on_each_member's_sign": {"agree": 2, "disagree": 0}, "on_each_pair's_order": {"agree": 0, "disagree": 1}}, "HSE06-D3(BJ) against r²SCAN+rVV10": {"on_each_member's_sign": {"agree": 2, "disagree": 0}, "on_each_pair's_order": {"agree": 1, "disagree": 0}, "mean_difference": 0.01, "mean_absolute_difference_as_percent_of_the_mean_size": 4.8, "mean_absolute_difference_in_changes_between_members_as_percent_of_their_mean_size": 20.0}, "rev-vdW-DF2 against r²SCAN+rVV10": {"on_each_member's_sign": {"agree": 2, "disagree": 0}, "on_each_pair's_order": {"agree": 1, "disagree": 0}, "mean_difference": -0.105, "mean_absolute_difference_as_percent_of_the_mean_size": 9.9, "mean_absolute_difference_in_changes_between_members_as_percent_of_their_mean_size": 41.7}, "RPBE against r²SCAN+rVV10": {"on_each_member's_sign": {"agree": 2, "disagree": 0}, "on_each_pair's_order": {"agree": 0, "disagree": 1}, "mean_difference": 0.155, "mean_absolute_difference_as_percent_of_the_mean_size": 25.8, "mean_absolute_difference_in_changes_between_members_as_percent_of_their_mean_size": 108.3}}}, {"quantity": "the largest rise on the whole way from the reactants to the products, any desorption included, in eV", "methods_and_checks": [{"for": ["acac", "hfac"], "about": "Plane-wave PAW DFT on slabs in the DFT code, with no zero-point terms. A learned potential proposed the structures, r²SCAN+rVV10 converged them, and any other method is a single point on those. This sort of step missed our check against measurements. Against 4 measured apparent activation energies, of silanes with silica's OH and of water with Al–CH₃, with zero-point terms added, r²SCAN+rVV10 was off by 0.27 eV on average (31% of their mean size), and too low in 2. On the same structures the error was 0.26 eV (30%) in HSE06-D3(BJ), 0.28 eV (33%) in rev-vdW-DF2, 0.48 eV (56%) in RPBE. Of 5 differences over 0.3 eV between those cases, r²SCAN+rVV10 had the right sign in 3, and was off by 0.45 eV (55%) on average. One reference was measured in supercritical CO₂, and one is our slope through two measured rates. No barrier of a metal precursor, or on a nitride, was checked. As a rough test of energies, one molecule's ligand exchanges in r²SCAN+rVV10 released this share of a whole cycle's measured heat, which includes the film's condensation: 72% for Al₂O₃. RPBE has no dispersion term, so can put a state that dispersion binds, as it does a large adsorbed molecule, far too high. The methods' agreement is therefore also counted without it."}, {"for": ["dmap"], "about": "Plane-wave PAW DFT on slabs in the DFT code, with no zero-point terms. A learned potential proposed the structures, r²SCAN+rVV10 converged them, and any other method is a single point on those. This sort of step missed our check against measurements. Against 4 measured apparent activation energies, of silanes with silica's OH and of water with Al–CH₃, with zero-point terms added, r²SCAN+rVV10 was off by 0.27 eV on average (31% of their mean size), and too low in 2. On the same structures the error was 0.26 eV (30%) in HSE06-D3(BJ), 0.28 eV (33%) in rev-vdW-DF2, 0.48 eV (56%) in RPBE. Of 5 differences over 0.3 eV between those cases, r²SCAN+rVV10 had the right sign in 3, and was off by 0.45 eV (55%) on average. One reference was measured in supercritical CO₂, and one is our slope through two measured rates. No barrier of a metal precursor, or on a nitride, was checked. As a rough test of energies, one molecule's ligand exchanges in r²SCAN+rVV10 released this share of a whole cycle's measured heat, which includes the film's condensation: 72% for Al₂O₃. RPBE has no dispersion term, so can put a state that dispersion binds, as it does a large adsorbed molecule, far too high. The methods' agreement is therefore also counted without it. A value “on a cluster” is a hybrid's on the slab, corrected to the named method on a cluster that is cut from it, and so isn't independent of that hybrid's."}], "members": [{"member": "acac", "note": "Only a later part of the step has a saddle."}, {"member": "dmap", "r²SCAN+rVV10": 1.48, "HSE06-D3(BJ)": 1.42, "rev-vdW-DF2": 1.19, "RPBE": 1.98, "ωB97M-V on a cluster": 1.55}, {"member": "hfac", "note": "Its own record lists a doubt. Its largest rise ends at a product far above its lowest.", "r²SCAN+rVV10": 1.96, "HSE06-D3(BJ)": 1.96, "rev-vdW-DF2": 1.51, "RPBE": 1.73}], "agreement": {"margin": 0.03, "all methods but RPBE and ωB97M-V on a cluster": {"on_each_member's_sign": {"agree": 2, "disagree": 0}, "on_each_pair's_order": {"agree": 1, "disagree": 0}}, "all methods": {"on_each_member's_sign": {"agree": 2, "disagree": 0}, "on_each_pair's_order": {"agree": 0, "disagree": 1}}, "HSE06-D3(BJ) against r²SCAN+rVV10": {"on_each_member's_sign": {"agree": 2, "disagree": 0}, "on_each_pair's_order": {"agree": 1, "disagree": 0}, "mean_difference": -0.03, "mean_absolute_difference_as_percent_of_the_mean_size": 1.7, "mean_absolute_difference_in_changes_between_members_as_percent_of_their_mean_size": 12.5}, "rev-vdW-DF2 against r²SCAN+rVV10": {"on_each_member's_sign": {"agree": 2, "disagree": 0}, "on_each_pair's_order": {"agree": 1, "disagree": 0}, "mean_difference": -0.37, "mean_absolute_difference_as_percent_of_the_mean_size": 21.5, "mean_absolute_difference_in_changes_between_members_as_percent_of_their_mean_size": 33.3}, "RPBE against r²SCAN+rVV10": {"on_each_member's_sign": {"agree": 2, "disagree": 0}, "on_each_pair's_order": {"agree": 0, "disagree": 1}, "mean_difference": 0.135, "mean_absolute_difference_as_percent_of_the_mean_size": 21.2, "mean_absolute_difference_in_changes_between_members_as_percent_of_their_mean_size": 152.1}}}, {"quantity": "the saddle's energy from the gas, in eV", "methods_and_checks": [{"for": ["acac", "hfac"], "about": "Plane-wave PAW DFT on slabs in the DFT code, with no zero-point terms. A learned potential proposed the structures, r²SCAN+rVV10 converged them, and any other method is a single point on those. This sort of step missed our check against measurements. Against 4 measured apparent activation energies, of silanes with silica's OH and of water with Al–CH₃, with zero-point terms added, r²SCAN+rVV10 was off by 0.27 eV on average (31% of their mean size), and too low in 2. On the same structures the error was 0.26 eV (30%) in HSE06-D3(BJ), 0.28 eV (33%) in rev-vdW-DF2, 0.48 eV (56%) in RPBE. Of 5 differences over 0.3 eV between those cases, r²SCAN+rVV10 had the right sign in 3, and was off by 0.45 eV (55%) on average. One reference was measured in supercritical CO₂, and one is our slope through two measured rates. No barrier of a metal precursor, or on a nitride, was checked. As a rough test of energies, one molecule's ligand exchanges in r²SCAN+rVV10 released this share of a whole cycle's measured heat, which includes the film's condensation: 72% for Al₂O₃. RPBE has no dispersion term, so can put a state that dispersion binds, as it does a large adsorbed molecule, far too high. The methods' agreement is therefore also counted without it."}, {"for": ["dmap"], "about": "Plane-wave PAW DFT on slabs in the DFT code, with no zero-point terms. A learned potential proposed the structures, r²SCAN+rVV10 converged them, and any other method is a single point on those. This sort of step missed our check against measurements. Against 4 measured apparent activation energies, of silanes with silica's OH and of water with Al–CH₃, with zero-point terms added, r²SCAN+rVV10 was off by 0.27 eV on average (31% of their mean size), and too low in 2. On the same structures the error was 0.26 eV (30%) in HSE06-D3(BJ), 0.28 eV (33%) in rev-vdW-DF2, 0.48 eV (56%) in RPBE. Of 5 differences over 0.3 eV between those cases, r²SCAN+rVV10 had the right sign in 3, and was off by 0.45 eV (55%) on average. One reference was measured in supercritical CO₂, and one is our slope through two measured rates. No barrier of a metal precursor, or on a nitride, was checked. As a rough test of energies, one molecule's ligand exchanges in r²SCAN+rVV10 released this share of a whole cycle's measured heat, which includes the film's condensation: 72% for Al₂O₃. RPBE has no dispersion term, so can put a state that dispersion binds, as it does a large adsorbed molecule, far too high. The methods' agreement is therefore also counted without it. A value “on a cluster” is a hybrid's on the slab, corrected to the named method on a cluster that is cut from it, and so isn't independent of that hybrid's."}], "members": [{"member": "acac", "note": "Only a later part of the step has a saddle."}, {"member": "dmap", "r²SCAN+rVV10": 0.03, "HSE06-D3(BJ)": -0.06, "rev-vdW-DF2": 0.21, "RPBE": 1.98, "ωB97M-V on a cluster": 0.0}, {"member": "hfac", "note": "Its own record lists a doubt. Its largest rise ends at a product far above its lowest.", "r²SCAN+rVV10": 0.07, "HSE06-D3(BJ)": 0.19, "rev-vdW-DF2": 0.15, "RPBE": 1.73}], "agreement": {"margin": 0.03, "all methods but RPBE and ωB97M-V on a cluster": {"on_each_member's_sign": {"agree": 1, "disagree": 1}, "on_each_pair's_order": {"agree": 0, "disagree": 1}}, "all methods": {"on_each_member's_sign": {"agree": 1, "disagree": 1}, "on_each_pair's_order": {"agree": 0, "disagree": 1}}, "HSE06-D3(BJ) against r²SCAN+rVV10": {"on_each_member's_sign": {"agree": 1, "disagree": 0, "too_close_to_tell": 1}, "on_each_pair's_order": {"agree": 1, "disagree": 0}, "mean_difference": 0.015, "mean_absolute_difference_as_percent_of_the_mean_size": 210.0, "mean_absolute_difference_in_changes_between_members_as_percent_of_their_mean_size": 525.0}, "rev-vdW-DF2 against r²SCAN+rVV10": {"on_each_member's_sign": {"agree": 1, "disagree": 0, "too_close_to_tell": 1}, "on_each_pair's_order": {"agree": 0, "disagree": 1}, "mean_difference": 0.13, "mean_absolute_difference_as_percent_of_the_mean_size": 260.0, "mean_absolute_difference_in_changes_between_members_as_percent_of_their_mean_size": 250.0}, "RPBE against r²SCAN+rVV10": {"on_each_member's_sign": {"agree": 1, "disagree": 0, "too_close_to_tell": 1}, "on_each_pair's_order": {"agree": 0, "disagree": 1}, "mean_difference": 1.8, "mean_absolute_difference_as_percent_of_the_mean_size": 3610.0, "mean_absolute_difference_in_changes_between_members_as_percent_of_their_mean_size": 725.0}}}, {"quantity": "the adsorption energy, in eV", "methods_and_checks": [{"for": ["acac", "hfac"], "about": "Plane-wave PAW DFT on slabs in the DFT code, with no zero-point terms. A learned potential proposed the structures, r²SCAN+rVV10 converged them, and any other method is a single point on those. This sort of step missed our check against measurements. Against 4 measured apparent activation energies, of silanes with silica's OH and of water with Al–CH₃, with zero-point terms added, r²SCAN+rVV10 was off by 0.27 eV on average (31% of their mean size), and too low in 2. On the same structures the error was 0.26 eV (30%) in HSE06-D3(BJ), 0.28 eV (33%) in rev-vdW-DF2, 0.48 eV (56%) in RPBE. Of 5 differences over 0.3 eV between those cases, r²SCAN+rVV10 had the right sign in 3, and was off by 0.45 eV (55%) on average. One reference was measured in supercritical CO₂, and one is our slope through two measured rates. No barrier of a metal precursor, or on a nitride, was checked. As a rough test of energies, one molecule's ligand exchanges in r²SCAN+rVV10 released this share of a whole cycle's measured heat, which includes the film's condensation: 72% for Al₂O₃. RPBE has no dispersion term, so can put a state that dispersion binds, as it does a large adsorbed molecule, far too high. The methods' agreement is therefore also counted without it."}, {"for": ["dmap"], "about": "Plane-wave PAW DFT on slabs in the DFT code, with no zero-point terms. A learned potential proposed the structures, r²SCAN+rVV10 converged them, and any other method is a single point on those. This sort of step missed our check against measurements. Against 4 measured apparent activation energies, of silanes with silica's OH and of water with Al–CH₃, with zero-point terms added, r²SCAN+rVV10 was off by 0.27 eV on average (31% of their mean size), and too low in 2. On the same structures the error was 0.26 eV (30%) in HSE06-D3(BJ), 0.28 eV (33%) in rev-vdW-DF2, 0.48 eV (56%) in RPBE. Of 5 differences over 0.3 eV between those cases, r²SCAN+rVV10 had the right sign in 3, and was off by 0.45 eV (55%) on average. One reference was measured in supercritical CO₂, and one is our slope through two measured rates. No barrier of a metal precursor, or on a nitride, was checked. As a rough test of energies, one molecule's ligand exchanges in r²SCAN+rVV10 released this share of a whole cycle's measured heat, which includes the film's condensation: 72% for Al₂O₃. RPBE has no dispersion term, so can put a state that dispersion binds, as it does a large adsorbed molecule, far too high. The methods' agreement is therefore also counted without it. A value “on a cluster” is a hybrid's on the slab, corrected to the named method on a cluster that is cut from it, and so isn't independent of that hybrid's."}], "members": [{"member": "acac", "note": "Its own record lists a doubt. Its path starts with one bond already parted, for which no saddle was located. Its path starts with a bond already parted, so its barrier may be only a later part's.", "r²SCAN+rVV10": -1.08, "HSE06-D3(BJ)": -1.19, "rev-vdW-DF2": -0.86, "RPBE": 0.5, "ωB97M-V": -1.19}, {"member": "dmap", "r²SCAN+rVV10": -0.93, "HSE06-D3(BJ)": -0.97, "rev-vdW-DF2": -0.77, "RPBE": 0.53, "ωB97M-V on a cluster": -0.98}, {"member": "hfac", "note": "Its own record lists a doubt. Its largest rise ends at a product far above its lowest.", "r²SCAN+rVV10": -1.48, "HSE06-D3(BJ)": -1.44, "rev-vdW-DF2": -1.18, "RPBE": 0.34}], "agreement": {"margin": 0.03, "all methods but RPBE and ωB97M-V on a cluster": {"on_each_member's_sign": {"agree": 3, "disagree": 0}, "on_each_pair's_order": {"agree": 3, "disagree": 0}}, "all methods": {"on_each_member's_sign": {"agree": 0, "disagree": 3}, "on_each_pair's_order": {"agree": 2, "disagree": 0, "too_close_to_tell": 1}}, "HSE06-D3(BJ) against r²SCAN+rVV10": {"on_each_member's_sign": {"agree": 3, "disagree": 0}, "on_each_pair's_order": {"agree": 3, "disagree": 0}, "mean_difference": -0.0367, "mean_absolute_difference_as_percent_of_the_mean_size": 5.4, "mean_absolute_difference_in_changes_between_members_as_percent_of_their_mean_size": 27.3}, "rev-vdW-DF2 against r²SCAN+rVV10": {"on_each_member's_sign": {"agree": 3, "disagree": 0}, "on_each_pair's_order": {"agree": 3, "disagree": 0}, "mean_difference": 0.227, "mean_absolute_difference_as_percent_of_the_mean_size": 19.5, "mean_absolute_difference_in_changes_between_members_as_percent_of_their_mean_size": 25.5}, "RPBE against r²SCAN+rVV10": {"on_each_member's_sign": {"agree": 0, "disagree": 3}, "on_each_pair's_order": {"agree": 2, "disagree": 0, "too_close_to_tell": 1}, "mean_difference": 1.62, "mean_absolute_difference_as_percent_of_the_mean_size": 139.3, "mean_absolute_difference_in_changes_between_members_as_percent_of_their_mean_size": 65.5}}}, {"quantity": "the reaction energy, in eV", "methods_and_checks": [{"for": ["acac", "hfac"], "about": "Plane-wave PAW DFT on slabs in the DFT code, with no zero-point terms. A learned potential proposed the structures, r²SCAN+rVV10 converged them, and any other method is a single point on those. This sort of step missed our check against measurements. Against 4 measured apparent activation energies, of silanes with silica's OH and of water with Al–CH₃, with zero-point terms added, r²SCAN+rVV10 was off by 0.27 eV on average (31% of their mean size), and too low in 2. On the same structures the error was 0.26 eV (30%) in HSE06-D3(BJ), 0.28 eV (33%) in rev-vdW-DF2, 0.48 eV (56%) in RPBE. Of 5 differences over 0.3 eV between those cases, r²SCAN+rVV10 had the right sign in 3, and was off by 0.45 eV (55%) on average. One reference was measured in supercritical CO₂, and one is our slope through two measured rates. No barrier of a metal precursor, or on a nitride, was checked. As a rough test of energies, one molecule's ligand exchanges in r²SCAN+rVV10 released this share of a whole cycle's measured heat, which includes the film's condensation: 72% for Al₂O₃. RPBE has no dispersion term, so can put a state that dispersion binds, as it does a large adsorbed molecule, far too high. The methods' agreement is therefore also counted without it."}, {"for": ["dmap"], "about": "Plane-wave PAW DFT on slabs in the DFT code, with no zero-point terms. A learned potential proposed the structures, r²SCAN+rVV10 converged them, and any other method is a single point on those. This sort of step missed our check against measurements. Against 4 measured apparent activation energies, of silanes with silica's OH and of water with Al–CH₃, with zero-point terms added, r²SCAN+rVV10 was off by 0.27 eV on average (31% of their mean size), and too low in 2. On the same structures the error was 0.26 eV (30%) in HSE06-D3(BJ), 0.28 eV (33%) in rev-vdW-DF2, 0.48 eV (56%) in RPBE. Of 5 differences over 0.3 eV between those cases, r²SCAN+rVV10 had the right sign in 3, and was off by 0.45 eV (55%) on average. One reference was measured in supercritical CO₂, and one is our slope through two measured rates. No barrier of a metal precursor, or on a nitride, was checked. As a rough test of energies, one molecule's ligand exchanges in r²SCAN+rVV10 released this share of a whole cycle's measured heat, which includes the film's condensation: 72% for Al₂O₃. RPBE has no dispersion term, so can put a state that dispersion binds, as it does a large adsorbed molecule, far too high. The methods' agreement is therefore also counted without it. A value “on a cluster” is a hybrid's on the slab, corrected to the named method on a cluster that is cut from it, and so isn't independent of that hybrid's."}], "members": [{"member": "acac", "note": "Its own record lists a doubt. Its path starts with a bond already parted, so its barrier may be only a later part's.", "r²SCAN+rVV10": 0.07, "HSE06-D3(BJ)": -0.11, "rev-vdW-DF2": 0.11, "RPBE": 0.91, "ωB97M-V": 0.01}, {"member": "dmap", "r²SCAN+rVV10": 0.07, "HSE06-D3(BJ)": -0.21, "rev-vdW-DF2": 0.09, "RPBE": 0.66}, {"member": "hfac", "note": "Its own record lists a doubt. Its largest rise ends at a product far above its lowest.", "r²SCAN+rVV10": -0.21, "HSE06-D3(BJ)": -0.32, "rev-vdW-DF2": -0.18, "RPBE": 0.67}], "agreement": {"margin": 0.03, "all methods but RPBE": {"on_each_member's_sign": {"agree": 1, "disagree": 2}, "on_each_pair's_order": {"agree": 2, "disagree": 0, "too_close_to_tell": 1}}, "all methods": {"on_each_member's_sign": {"agree": 0, "disagree": 3}, "on_each_pair's_order": {"agree": 1, "disagree": 0, "too_close_to_tell": 2}}, "HSE06-D3(BJ) against r²SCAN+rVV10": {"on_each_member's_sign": {"agree": 1, "disagree": 2}, "on_each_pair's_order": {"agree": 2, "disagree": 0, "too_close_to_tell": 1}, "mean_difference": -0.19, "mean_absolute_difference_as_percent_of_the_mean_size": 162.9, "mean_absolute_difference_in_changes_between_members_as_percent_of_their_mean_size": 60.7}, "rev-vdW-DF2 against r²SCAN+rVV10": {"on_each_member's_sign": {"agree": 3, "disagree": 0}, "on_each_pair's_order": {"agree": 2, "disagree": 0, "too_close_to_tell": 1}, "mean_difference": 0.03, "mean_absolute_difference_as_percent_of_the_mean_size": 25.7, "mean_absolute_difference_in_changes_between_members_as_percent_of_their_mean_size": 7.1}, "RPBE against r²SCAN+rVV10": {"on_each_member's_sign": {"agree": 2, "disagree": 1}, "on_each_pair's_order": {"agree": 1, "disagree": 0, "too_close_to_tell": 2}, "mean_difference": 0.77, "mean_absolute_difference_as_percent_of_the_mean_size": 660.0, "mean_absolute_difference_in_changes_between_members_as_percent_of_their_mean_size": 103.6}}}]}